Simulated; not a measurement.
{"formula": "Sr2SeBr2F", "space_group": "Ibam", "property": "plasma frequency and Fermi velocity", "method": {"name": "r²SCAN+rVV10", "program": "The DFT code and BoltzTraP2 26.3.1", "known_error": "In our tests on 28 metals, its plasma frequencies missed the measured ones by 13% in the median and were mostly too high, most of all in the magnets Fe and FeSn, at 1.7 and 2.6 times the measured."}, "notes": ["BoltzTraP2 interpolated the bands from 6336 irreducible k-points. The sums over the Fermi surface are at 300 K, without spin–orbit coupling. The plasma frequency is Drude's, unscreened. All electrons are taken to have one mean free path λ, which isn't calculated. Correlations that make electrons heavier are left out.", "These are the figures of the magnetic order that is given, and can change much with that order.", "The remaining notes are on the crystal's structure and ground state.", "Without a U, r²SCAN+rVV10 can turn an insulating oxide or halide with moments into a metal.", "r²SCAN+rVV10 can give a metal moments that are too large, or that the real one lacks, and can choose the wrong order."], "caution": "Some of these results are doubtful; see the notes after them.", "structure": {"cell": {"a": 7.809, "b": 14.389, "c": 5.67}, "sites": [["Sr", "8j", 0.1875, 0.3968, 0], ["Se", "4a", 0, 0, 0.25], ["Br", "8j", 0.1689, 0.6902, 0], ["F", "4b", 0.5, 0, 0.25]], "relaxed_in": "r²SCAN+rVV10", "starting_structure": "a calculated one from the Alexandria database"}, "values": {"plasma_frequency_eV": 2.8, "rms_fermi_velocity_1e5_m_per_s": 7.06, "resistivity_times_mean_free_path_1e-16_ohm_m2": 72.4, "lowest_plasma_frequency_eV": 0.05, "highest_plasma_frequency_eV": 4.84, "resistivity_times_mean_free_path_along_best_axis_1e-16_ohm_m2": 24.3, "resistivity_times_mean_free_path_along_worst_axis_1e-16_ohm_m2": null, "spin_polarisation_of_current_percent": -6}, "ground_state": {"method": "r²SCAN+rVV10", "program": "dft", "energy_above_hull_meV_per_atom": 70, "magnetic_order": "ferromagnetic", "kind_of_order_is_decided_in_this_method": false}, "notes_on_the_results": {"notes": ["The plasma frequency is 4.84 eV along c, 0.11 along a and 0.05 along b, with a root mean square of 2.80.", "The resistivity times λ is 24.3 × 10⁻¹⁶ Ω m² along c, 5200 along a and 16000 along b, with a harmonic mean of 72.4. A product of over 999 isn't given as a value, since it is only rough, and the k-mesh's noise can make it far too low.", "The mean plasma frequency is 1.92 eV for the majority spin and 2.04 eV for the minority spin, which add in squares. In these sums the two spins have 0.02 and 0.14 states per eV and atom, with root-mean-square velocities of 12.9 and 5.54 × 10⁵ m/s. With one relaxation time, the current's spin polarisation is 6%, in favour of the minority spin.", "A plasma frequency under 0.2 eV may be mostly the k-mesh's noise.", "Its free electrons move almost only along one direction. Such a metal often opens a gap by a Peierls distortion, which needs a larger cell or less symmetry than the relaxation allows.", "The remaining notes are on the crystal's structure and ground state.", "The magnetic order is undecided, since no order with opposed spins was tried."]}, "run_times": {"this_property": ["r²SCAN+rVV10 single point with band energies, 20 runs (12 atoms, 300 k-points, spin-polarised): from 25 s (bands at 51 k-points) to 2.0 min (bands at 320 k-points) on 16 vCPUs (Intel Xeon), summing to 23 min.", "BoltzTraP2, band interpolation and Boltzmann transport, 5 runs (12 atoms, 4 bands): from 3 s (308 irreducible k-points) to 23 s (2,084 irreducible k-points) on 4 vCPUs (AMD EPYC), summing to 39 s.", "BoltzTraP2, band interpolation and Boltzmann transport (12 atoms, 4 bands, 6,336 irreducible k-points): 2.1 min on 32 vCPUs (AMD EPYC).", "Together these used 7.3 vCPU-hours."]}}